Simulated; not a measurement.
{"formula": "HfNb2Ga2", "space_group": "P4/mbm", "property": "electric field gradients and quadrupole couplings", "method": {"name": "r²SCAN", "program": "dft", "known_error": "In our tests on 74 crystals, 83 quadrupole couplings of various elements lay typically 10% from the measured ones, and within 25% four times in five, though small ones can be far off."}, "notes": ["The gradients are for atoms at rest. Vzz is the tensor's principal value of largest size. A coupling is the size of eQVzz/h, for the isotope's tabulated quadrupole moment Q (Stone, IAEA, INDC(NDS)-0833, 2021).", "Spin–orbit coupling is left out, which can move the gradients at and beside Hf. In our tests it moved some heavy elements' by next to nothing, and Bi's in Bi₂Se₃ by over half."], "caution": "Some of these results are doubtful; see the notes after them.", "values": {"sites": {"Hf": {"Vzz_1e21_V_per_m2": 2.48, "asymmetry": 0.0, "isotope": "177Hf", "quadrupole_coupling_size_MHz": 202, "highest_NQR_line_MHz": 43.3}, "Nb": {"Vzz_1e21_V_per_m2": -3.26, "asymmetry": 0.2, "isotope": "93Nb", "quadrupole_coupling_size_MHz": 25.2, "highest_NQR_line_MHz": 4.19}, "Ga": {"Vzz_1e21_V_per_m2": -2.09, "asymmetry": 0.23, "Vzz_axis": "at right angles to c", "isotope": "69Ga", "quadrupole_coupling_size_MHz": 8.66, "highest_NQR_line_MHz": 4.37}}}, "structure": {"cell": {"a": 7.059, "c": 3.493}, "sites": [["Hf", "2a", 0, 0, 0], ["Nb", "4h", 0.1743, 0.6743, 0.5], ["Ga", "4g", 0.3757, 0.8757, 0]], "relaxed_in": "r²SCAN", "starting_structure": "a calculated one from the Alexandria database"}, "ground_state": {"method": "r²SCAN", "program": "dft", "energy_above_hull_meV_per_atom": 21, "magnetic_order": "none"}, "notes_on_the_results": {"notes": ["By Löwdin's projections, Ga's p orbital along the axis of Vzz holds 0.89 electrons, and the two across it 0.80 each on average. These counts move charge from anions to cations, so they compare only between sites with like neighbours, and to about 0.03 electron. In our tests an imbalance of under 0.2 electron followed the gradient poorly.", "At Hf and Nb, a coarser mesh of k-points may change the gradient by up to a quarter, or by 0.04 × 10²¹ V/m² where it is small."]}, "run_times": {"this_property": ["r²SCAN single point with electric field gradients (10 atoms, 2,268 k-points): 17 s on 16 vCPUs (AMD EPYC).", "r²SCAN single point with electric field gradients (10 atoms, 1,078 k-points): 38 s on 4 vCPUs (AMD EPYC).", "r²SCAN single point (10 atoms, 504 k-points): 29 s on 4 vCPUs (AMD EPYC).", "Together these used 9.0 vCPU-minutes."]}}